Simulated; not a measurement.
{"formula": "CsHoMnCl6", "space_group": "P312", "property": "orbital make-up of the electronic states", "method": {"name": "r²SCAN+U+rVV10 (U = 1.7 eV on Mn), with Löwdin's projections of the states", "program": "our DFT code", "known_error": "In our tests on eleven compounds of Cr to Ni, VASP's U, which acts on other orbitals than our DFT code's, gave the d states 1 to 9 points more of the valence edge, in one made the lowest empty state another band's, and moved the d states' centre up by up to 0.4 eV and the anion's p down by up to 0.6 in the five where those were compared, while another choice of orbitals often changes a share by 10 to 60% of itself."}, "notes": ["Our DFT code projects the states on free atoms' orbitals, made orthogonal by Löwdin's method, and our own script averages over energy, so counts and shares are approximate.", "A shell's centre is the mean energy of the middle 80% of its filled states, over all its element's atoms, and its marks are the means around their 10% and 90% points. Its count includes its share of the bonds, so a formally empty shell has one too.", "Energies are from the valence-band top, and states are counted down to −12 eV, or −17 for Cs 5p, Ho 5d and Cl 3p. A shell may have gaps between its marks, so its centre is a mean and needn't be a level. Weight in a distant band can pull a mark far out, and the centre too.", "The U lowers the filled states of the shell that it acts on and raises the empty ones, so these figures depend on its size.", "The shares of the highest filled and the lowest empty state are means over any states that are degenerate with them. Those within 0.3 eV can differ, since a flatter band nearby can outweigh that state.", "The rest of the states lies in shells that aren't named, such as most elements' outer s, or in no orbital, as between the atoms. Most metals' empty p shells aren't projected on, so their neighbours' counts and shares take in part of that weight.", "The empty d shell of Cs isn't projected on, so the other atoms' shares take in part of that weight.", "The d shell of Ho is wide enough to take in part of the neighbours' states, so its weight in the filled states can be too high.", "These states are calculated without spin–orbit coupling, which would split Cs 5p.", "The remaining notes are on the crystal's structure and ground state.", "Ho is calculated as trivalent, with its 4f electrons held in the core, so their moment and levels are left out. Its PAW file is pslibrary's, regenerated with an added f projector that was set by agreement with VASP.", "In our tests on five chlorides and bromides, the gap in r²SCAN with a U was up to 1.5 eV too narrow.", "r²SCAN+U+rVV10 can choose the wrong magnetic order, or give one to a crystal that really has none."], "caution": "The crystal's structure or ground state is in some doubt; see the notes after the results.", "values": {"filled_shells": {"Cs 5p": {"electrons_per_atom": 6.0, "centre_eV": -6.52, "lower_mark_eV": -6.5, "upper_mark_eV": -6.2}, "Ho 5d": {"electrons_per_atom": 1.7, "centre_eV": null, "lower_mark_eV": null, "upper_mark_eV": -1.6}, "Mn 3d": {"electrons_per_atom": 5.2, "centre_eV": -2.53, "lower_mark_eV": -3.7, "upper_mark_eV": -0.4}, "Cl 3p": {"electrons_per_atom": 5.6, "centre_eV": -2.02, "lower_mark_eV": -3.4, "upper_mark_eV": -1.1}}, "shares_within_0.3_eV_of_the_valence_band_top_percent": {"Cl 3p": 63, "Mn 3d": 35, "Ho 5d": 1, "the rest": 2}, "shares_within_0.3_eV_of_the_conduction_band_bottom_percent": {"Mn 3d": 57, "Ho 5d": 28, "Cl 3p": 5, "the rest": 10}, "shares_of_the_highest_filled_state_percent": {"Cl 3p": 65, "Mn 3d": 34, "the rest": 2}, "shares_of_the_lowest_empty_state_percent": {"Mn 3d": 53, "Ho 5d": 32, "Cl 3p": 5, "the rest": 10}, "other_spins_edge_below_the_valence_band_top_eV": 1.05, "other_spins_edge_above_the_conduction_band_bottom_eV": 0.08, "top_and_bottom_have_opposite_spins": true}, "structure": {"cell": {"a": 6.705, "c": 7.647}, "sites": [["Cs", "1a", 0, 0, 0], ["Ho", "1d", "1/3", "2/3", 0.5], ["Mn", "1f", "2/3", "1/3", 0.5], ["Cl", "6l", 0.3783, 0.0084, 0.3053]], "relaxed_in": "r²SCAN+U+rVV10 (U = 1.7 eV on Mn)", "starting_structure": "a calculated one from the Alexandria database"}, "ground_state": {"method": "r²SCAN+U+rVV10", "program": "our DFT code", "energy_above_hull_meV_per_atom": 41, "magnetic_order_without_4f_moments": "ferromagnetic", "kind_of_order_is_decided_in_this_method": false}, "notes_on_the_results": {"notes": ["Part of Ho 5d lies far down, among the s bands, which pull its lower mark down to −14.2 eV, and can pull its centre too, which comes out at −4.31 eV, so neither is given as a value.", "The highest energy at which Cs 5p holds most of the states is −6.45 eV, and the next band begins 2.45 eV above that.", "The remaining notes are on the crystal's structure and ground state.", "The magnetic order is undecided, since the lowest states are too close to rank with confidence.", "The gap depends on the order: in r²SCAN+U+rVV10 and on the same k-points, another state, with opposed spins and no net moment, has a gap that is 0.07 eV wider."]}, "run_times": {"this_property": ["Our DFT code, r²SCAN+U+rVV10 single point with density of states (9 atoms, 100 k-points, 800-point k-mesh for the density of states, spin-polarised): 34 s on 16 vCPUs (AMD EPYC)."]}}